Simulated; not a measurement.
{"formula": "Sr2Ca17", "space_group": "R-3m", "property": "a calculation that gave no result", "of": {"calculation": "the spins' linear response", "settings": {"transition": "Curie", "functional": "r2SCAN"}}, "method": {"name": "the spins' linear response, for the crystal as relaxed in r²SCAN", "program": "dft"}, "caution": "The crystal's structure or ground state is in some doubt; see the notes after the results.", "structure": {"cell": {"a": 12.752, "c": 19.174}, "sites": [["Sr", "6c", 0, 0, 0.3261], ["Ca", "6c", 0, 0, 0.0964], ["Ca", "9d", 0.5, 0, 0.5], ["Ca", "18f", 0.301, 0, 0], ["Ca", "18h", 0.1647, 0.8353, 0.4848]], "relaxed_in": "r²SCAN", "starting_structure": "a calculated one from the Alexandria database"}, "ground_state": {"method": "r²SCAN", "program": "dft", "energy_above_hull_meV_per_atom": 99, "magnetic_order": "ferromagnetic", "kind_of_order_is_decided_in_this_method": false}, "notes_on_the_results": {"notes": ["The calculation in r²SCAN gave no ordering temperature. The response couldn't be completed, as happens where a moment dies on the finer mesh or the state is unstable, so there are no values.", "The remaining notes are on the crystal's structure and ground state.", "Another structure of this formula, one built by analogy in space group P6_3/mmc, lies 18 meV per atom below the crystal.", "The magnetic order is undecided, since no order with opposed spins was tried. DFT often gives a metal weak moments that the real one lacks, so this one's may not be real."]}, "run_times": {"this_calculation": ["r²SCAN single point (19 atoms, 3×3×3 k-mesh, spin-polarised, light settings): 2.5 min on 4 vCPUs (Intel Xeon).", "r²SCAN single point with exchange couplings, stopped by an error (19 atoms, 108 k-points, spin-polarised): 26 min on 16 vCPUs (Intel Xeon).", "Together these used 7.0 vCPU-hours."]}}